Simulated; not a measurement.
{"formula": "VNiZn2", "space_group": "P4/mmm", "property": "magnetic ground state among collinear orders", "method": {"name": "r²SCAN", "program": "dft", "known_error": "On metals of V to Ni other than oxides and halides in our tests, it told rightly whether a magnet has a net moment or is an antiferromagnet in 82 of 96, made strong magnets' net moments 14% too large on average, and gave moments to 13 of 22 that have no magnetic order. Its competing phases and elements may have used any of our builds. Put on one zero, their energies agreed within 0.13 meV per atom in nine of ten, but about one magnetic run in fifty ended in another state."}, "notes": ["The moments are spins alone, and a site's is that within a sphere whose radius is about 0.4 of its atom's shortest bond.", "Plain r²SCAN's moments in the antiferromagnetic metals that we tested were about right where the measured ones are large, but 1 to 2 μB too high where those are about 2 μB or less. Plain r²SCAN also gives moments, small or large, to many metals that have no magnetic order."], "caution": "Some of these results are doubtful; see the notes after them.", "values": {"magnetic_order": "antiferromagnetic", "kind_of_order_is_decided_in_this_method": true, "net_moment_μB_per_formula_unit": 0.0, "site_moments_μB": {"V": [1.84, -1.84]}, "list_of_orders": [{"order": "the ground state's order (spins opposed in all of the V–V pairs at 2.66 Å and all at 7.26 Å)", "energy_meV_per_magnetic_atom": -236}, {"order": "spins opposed in all of the V–V pairs at 2.66 Å and none at 7.26 Å", "energy_meV_per_magnetic_atom": -145}, {"order": "spins opposed in half of the V–V pairs at 2.66 Å and all at 7.26 Å (1.2 μB on V)", "energy_meV_per_magnetic_atom": -30}, {"order": "spins opposed in none of the V–V pairs at 2.66 Å and all at 7.26 Å (0.2 μB on V)", "energy_meV_per_magnetic_atom": -1.0}, {"order": "parallel spins (0.2 μB on V)", "energy_meV_per_magnetic_atom": 0}]}, "structure": {"cell": {"a": 2.656, "c": 7.259}, "sites": [["V", "1a", 0, 0, 0], ["Ni", "1b", 0, 0, 0.5], ["Zn", "2h", 0.5, 0.5, 0.274]], "relaxed_in": "r²SCAN", "starting_structure": "a calculated one from the Alexandria database"}, "ground_state": {"method": "r²SCAN", "program": "dft", "energy_above_hull_meV_per_atom": 23}, "notes_on_the_results": {"notes": ["By their coarse meshes of k-points, the list's energies can be several meV off.", "Spins are opposed in all of the V–V pairs at 2.66 Å and in none at 3.76 Å. The spins form alternating (111) layers, 1.8 Å apart. Only some starts reach its moments, and DFT often gives such a metal moments that the real one lacks, so this one's may not be real.", "This is the lowest state found from 14 collinear starts. The list's distances and energies, per V, are from rougher runs with fewer k-points, on one structure close to the final one. With the two compared states relaxed and with the full k-points, this state lies 211 meV per V below the state without moments."]}}